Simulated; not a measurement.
{"title": "First ligand exchange, on β-Si₃N₄(0001) with 6.0 NH₂ and 6.0 NH per nm²: Ni(iPr-amd)₂ binds at N–H and loses iPr-amd as HiPr-amd", "sort": "first ligand exchange", "process": "Steps of this sort occur in a precursor's half-cycle of atomic layer deposition. These molecules and this surface are one of many combinations that were calculated for comparison, and need not be a working process.", "equation": "N–H* + Ni(iPr-amd)₂ → N–Ni(iPr-amd)* + HiPr-amd", "notation": "A star marks what is bound to the surface. iPr-amd is N,N'-diisopropylacetamidinato.", "surface": "β-Si₃N₄(0001) with 6.0 NH₂ and 6.0 NH per nm²", "molecules": ["Ni(iPr-amd)₂, bis(N,N'-diisopropylacetamidinato)nickel", "HiPr-amd, N,N'-diisopropylacetamidine"], "series": [{"series": "on several surfaces: Ni(iPr-amd)₂ binds at X–H and loses iPr-amd as HiPr-amd", "what_changes": "the surface", "here": "β-Si₃N₄(0001) with 6.0 NH₂ and 6.0 NH per nm²"}, {"series": "on β-Si₃N₄(0001) with 6.0 NH₂ and 6.0 NH per nm²: M(iPr-amd)₂ binds at N–H and loses iPr-amd as HiPr-amd", "what_changes": "the central atom M", "here": "Ni"}, {"series": "on β-Si₃N₄(0001) with 6.0 NH₂ and 6.0 NH per nm²: NiL₂ binds at N–H and loses L as HL", "what_changes": "the ligand L", "here": "iPr-amd"}], "method": {"slab": "The slab was cut from the bulk crystal, with five atomic planes. Its lowest layers are held at the bulk's places, and their cut bonds are capped with H. Its top was annealed with the learned potential PET-MAD-S 1.6, and r²SCAN+rVV10 then chose among several forms. The cell has r²SCAN+rVV10's own lattice constants. The crystal's own narrow channels run straight through the slab, to its held back. For this record DFT relaxed all but the 60 held atoms of the slab's 159 (Si₄₅N₆₉H₄₅), in a periodic cell of 13.16 by 13.16 Å at 120° (1.50 nm²) that is 30 Å high.", "dft": "Plane-wave PAW DFT in our DFT code, with a cutoff of 510 eV (around which the plane waves fade out), the Γ point alone, Gaussian smearing of 0.01 eV and a dipole correction. Each gas is one molecule in a box, at the same cutoff. Structures were converged on r²SCAN+rVV10's own forces, to 0.03 eV/Å unless a doubt says otherwise, by our optimiser, in which a learned potential only chooses the next point. Each energy is then a single point with a search for lower electronic states, magnetic ones included. The values in HSE06-D3(BJ), rev-vdW-DF2, RPBE and ωB97M-V are such single points on r²SCAN+rVV10's structures, and not those methods' own minima or saddles. RPBE has no dispersion term, so can put a state that dispersion binds, as it does a large adsorbed molecule, far too high.", "search": "Paths were searched with the potential PET-MAD (PET-MAD-S 1.6, learned from r²SCAN without spin), with D3(BJ) added. From 18 choices of reacting atoms it relaxed 300 poses with the bonds half made, tried to climb from 37 of them to saddles, and drove the bonds from 20 other starts, and found 35 paths, repeats included. The choices were of these sorts: at an NH₂ bonded to one Si, with that group's own hydrogen; at an NH bonded to two Si, with that group's own hydrogen; at an NH₂ bonded to one Si, with the proton of a neighbour, an NH bonded to two Si; at an NH bonded to two Si, with the proton of a neighbour, an NH₂ bonded to one Si; at an NH bonded to two Si, with that group's own hydrogen, from a start that also touches an NH₂ bonded to one Si; at an NH₂ bonded to one Si, with that group's own hydrogen, from a start that also touches an NH bonded to two Si; at an NH₂ bonded to one Si, with that group's own hydrogen, from a start that also touches an NH₂ bonded to one Si. A second learned potential made 189 further searches for saddles and relaxed 200 poses of the adsorbed gas. The path that is given began as the second potential's proposal. 6 of the lowest paths were then tried in DFT. The record gives one that runs downhill from the gas if there is one, and otherwise the lowest, preferring those without side reactions. Each saddle has a negative curvature in DFT, and was followed down on both sides. A lower path, or another reaction altogether, may exist. Any barrier between the gas and the path's start wasn't searched for in DFT.", "zero_point_terms": "They are harmonic, from the vibrations of 14 atoms at and around the reacting bonds, with all the others held. Each is for r²SCAN+rVV10's own states, and needn't suit a method whose value is between others. None is given for a value whose free molecule isn't wholly among those atoms.", "warnings": "The optimiser's points go through the program's interface for dynamics, which can warn of a trajectory's energy whenever the search jumps to an unrelated structure. A real change of electronic state at a given structure shows against its single point, and is then listed as a doubt."}, "known_errors": ["This sort of step missed our check against measurements. Against 4 measured apparent activation energies, of silanes with silica's OH and of water with Al–CH₃, with zero-point terms added, r²SCAN+rVV10 was off by 0.27 eV on average (31% of their mean size), and too low in 2. On the same structures the error was 0.26 eV (30%) in HSE06-D3(BJ), 0.28 eV (33%) in rev-vdW-DF2, 0.48 eV (56%) in RPBE. Of 5 differences over 0.3 eV between those cases, r²SCAN+rVV10 had the right sign in 3, and was off by 0.45 eV (55%) on average. One reference was measured in supercritical CO₂, and one is our slope through two measured rates. No barrier of a metal precursor, or on a nitride, was checked. As a rough test of energies, one molecule's ligand exchanges in r²SCAN+rVV10 released this share of a whole cycle's measured heat, which includes the film's condensation: 72% for Al₂O₃.", "In 97 random steps of this kind, searched with one potential, a second search with twice the tries found a path more than 0.1 eV lower, or one with no barrier, in 16, where barriers averaged 0.9 eV. Three slower ones hadn't ended, and neither search can find a mechanism that wasn't among its routes.", "On our structures, mostly of non-metals, VASP's single points repeated 133 of r²SCAN+rVV10's barriers to 0.008 eV on average (1% of their mean size), and 159 reaction energies to 0.012 eV (1%). A finer k-mesh moved such values by under 0.01 eV on average (under 1%), and by 0.17 eV at most.", "Energies are electronic ones, extrapolated to no smearing, with no zero-point, thermal or entropy terms and no spin–orbit coupling. They hold for this slab and coverage, and the slab's size wasn't varied for this case."], "doubts": ["Some of these results are doubtful; see the notes after them."], "reacting_bonds": {"site_and_mechanism": "at an NH₂ bonded to one Si, with that group's own hydrogen", "bonds_to_form": ["H137–N191", "Ni160–N134"], "bonds_to_break": ["N134–H137"], "bonds_free_to_break_or_stay": ["Ni160–N191", "Ni160–N194"]}, "outcome": "One saddle was found on the path. The path's largest rise is from the adsorbed complex to the products apart.", "values": [{"quantity": "barrier", "definition": "The energy of the saddle less that of the adsorbed complex. The path itself starts 0.47 eV above the latter, and no barrier between those two was calculated.", "eV": {"r²SCAN+rVV10": 0.66, "HSE06-D3(BJ)": 0.55, "rev-vdW-DF2": 1.46, "RPBE": 2.18, "ωB97M-V": 0.56}, "agreement": "The slab's 4 methods with dispersion span 0.91 eV, or 138% of r²SCAN+rVV10's value.", "zero_point_term_to_add_eV": {"r²SCAN+rVV10": -0.16}}, {"quantity": "saddle's energy from the gas", "definition": "The energy of the saddle less that of the reactants apart. It's negative where the saddle lies below the gas's level.", "eV": {"r²SCAN+rVV10": -0.41, "HSE06-D3(BJ)": -0.41, "rev-vdW-DF2": -0.02, "RPBE": 2.67, "ωB97M-V": -0.51}, "agreement": "The slab's 4 methods with dispersion agree on the sign, and span 0.49 eV, or 120% of r²SCAN+rVV10's value. RPBE, without dispersion, has the opposite sign to r²SCAN+rVV10."}, {"quantity": "reverse barrier", "definition": "The energy of the saddle less that of the path's end.", "eV": {"r²SCAN+rVV10": 0.1, "HSE06-D3(BJ)": 0.13, "rev-vdW-DF2": 0.11, "RPBE": 0.21, "ωB97M-V": 0.2}, "agreement": "The slab's 4 methods with dispersion span 0.10 eV.", "zero_point_term_to_add_eV": {"r²SCAN+rVV10": -0.12}}, {"quantity": "largest rise", "definition": "Each method's own largest rise from one state to a later one, between the reactants and the products, among the states that it calculated. In r²SCAN+rVV10 it's from the adsorbed complex to the products apart.", "eV": {"r²SCAN+rVV10": 1.82, "HSE06-D3(BJ)": 1.65, "rev-vdW-DF2": 2.09, "RPBE": 2.67, "ωB97M-V": 1.8}, "agreement": "The slab's 4 methods with dispersion span 0.44 eV, or 24% of r²SCAN+rVV10's value."}, {"quantity": "adsorption energy", "definition": "The energy of the adsorbed complex less that of the reactants apart. It's negative where the gas binds, before it reacts. Only places near the reacting sites were searched.", "eV": {"r²SCAN+rVV10": -1.07, "HSE06-D3(BJ)": -0.96, "rev-vdW-DF2": -1.47, "RPBE": 0.49, "ωB97M-V": -1.06}, "agreement": "The slab's 4 methods with dispersion agree on the sign, and span 0.51 eV, or 48% of r²SCAN+rVV10's value. RPBE, without dispersion, has the opposite sign to r²SCAN+rVV10."}, {"quantity": "reaction energy", "definition": "The energy of the products apart less that of the reactants apart. It's negative where the step releases energy. The surface after was relaxed from this path's end, and may not be in its lowest form.", "eV": {"r²SCAN+rVV10": 0.76, "HSE06-D3(BJ)": 0.69, "rev-vdW-DF2": 0.61, "RPBE": 1.13, "ωB97M-V": 0.73}, "agreement": "The slab's 4 methods with dispersion agree on the sign, and span 0.15 eV, or 20% of r²SCAN+rVV10's value. RPBE, without dispersion, has the same sign as r²SCAN+rVV10."}, {"quantity": "reaction energy to the lowest product found", "definition": "The same equation's energy, to the lowest product of a separate search over sites and conformers, which a learned potential proposed and DFT relaxed. No path to that product was calculated. This case's series take this value. Its route or site, before it relaxed: at an NH bonded to two Si, with the proton of a neighbour, an NH₂ bonded to one Si. In it N97 is bonded to Si86, Si70 and Ni160; H130 is bonded to N152; N152 is bonded to H158, H130 and Si92; Ni160 is bonded to N144, N97, N167 and N134. Its total moment in r²SCAN+rVV10 is 0.0 μB, unlike that of the surface after the step.", "eV": {"r²SCAN+rVV10": -0.17, "HSE06-D3(BJ)": -0.1, "rev-vdW-DF2": -0.59, "RPBE": 0.62, "ωB97M-V": -0.05}, "agreement": "The slab's 4 methods with dispersion agree on the sign, and span 0.54 eV, or 318% of r²SCAN+rVV10's value. RPBE, without dispersion, has the opposite sign to r²SCAN+rVV10."}, {"quantity": "reaction energy before anything leaves", "definition": "The energy of the path's end less that of the reactants apart.", "eV": {"r²SCAN+rVV10": -0.51, "HSE06-D3(BJ)": -0.54, "rev-vdW-DF2": -0.12, "RPBE": 2.46, "ωB97M-V": -0.7}, "agreement": "The slab's 4 methods with dispersion agree on the sign, and span 0.58 eV, or 114% of r²SCAN+rVV10's value. RPBE, without dispersion, has the opposite sign to r²SCAN+rVV10."}, {"quantity": "desorption energy of what leaves", "definition": "The energy of the products apart less that of the path's end. It includes the surface's relaxation afterwards, and no barrier to it was searched for.", "eV": {"r²SCAN+rVV10": 1.26, "HSE06-D3(BJ)": 1.23, "rev-vdW-DF2": 0.74, "RPBE": -1.33, "ωB97M-V": 1.44}, "agreement": "The slab's 4 methods with dispersion agree on the sign, and span 0.70 eV, or 56% of r²SCAN+rVV10's value. RPBE, without dispersion, has the opposite sign to r²SCAN+rVV10."}], "rate_constants": {"about": "log₁₀ of rates in s⁻¹ over one saddle at one site, by harmonic transition-state theory. Each takes its method's energies, and r²SCAN+rVV10's quantum vibrations of the atoms that the zero-point terms cover, with those under 50 cm⁻¹ raised to that. The spread is that of the methods with dispersion. It isn't the whole error, since tunnelling, other paths, anharmonic motion and the other atoms' entropy are left out. None is given where a barrier is too low for the theory, or from a molecule that the method binds by under 3kT. They haven't been checked against measurements, and aren't rates of growth or etching.", "tables": [{"of": "From the adsorbed complex over the saddle. The molecule can desorb instead, so this doesn't rank gases by how readily they react. The products lie above this saddle, so the whole step can be far slower.", "rates": [{"celsius": 100, "log10_per_second": {"r²SCAN+rVV10": 6.1, "HSE06-D3(BJ)": 7.6, "rev-vdW-DF2": -4.7, "RPBE": null, "ωB97M-V": 7.5}, "spread_in_decades": 12.3}, {"celsius": 200, "log10_per_second": {"r²SCAN+rVV10": 7.6, "HSE06-D3(BJ)": 8.7, "rev-vdW-DF2": -0.9, "RPBE": null, "ωB97M-V": 8.7}, "spread_in_decades": 9.6}, {"celsius": 300, "log10_per_second": {"r²SCAN+rVV10": 8.6, "HSE06-D3(BJ)": 9.5, "rev-vdW-DF2": 1.5, "RPBE": null, "ωB97M-V": 9.4}, "spread_in_decades": 8.0}, {"celsius": 400, "log10_per_second": {"r²SCAN+rVV10": 9.3, "HSE06-D3(BJ)": 10.1, "rev-vdW-DF2": 3.3, "RPBE": null, "ωB97M-V": 10.0}, "spread_in_decades": 6.8}]}, {"of": "Backwards from the path's end over the saddle. The molecule can desorb instead, so this doesn't rank gases by how readily they react.", "rates": [{"celsius": 100, "log10_per_second": {"r²SCAN+rVV10": null, "HSE06-D3(BJ)": null, "rev-vdW-DF2": null, "RPBE": null, "ωB97M-V": 11.8}}, {"celsius": 200, "log10_per_second": {"r²SCAN+rVV10": null, "HSE06-D3(BJ)": null, "rev-vdW-DF2": null, "RPBE": null, "ωB97M-V": 12.0}}]}]}, "notes": ["HSE06-D3(BJ)'s values are less sure, since the program warned of the saddle, the path's end and the surface after the step (dispersion reference change).", "rev-vdW-DF2's values are less sure, since the program warned of the surface after the step (changed spin).", "In rev-vdW-DF2 the atoms' moments differ much from r²SCAN+rVV10's in the surface after the step.", "RPBE's values are less sure, since the program warned of the surface after the step (changed spin).", "In RPBE the atoms' moments differ much from r²SCAN+rVV10's in the surface after the step."], "states": {"about": "All of these are r²SCAN+rVV10's, unless a key names another method. An atom's number is its place in the cell, and a bonded neighbour is any atom within about 1.3 times the sum of the covalent radii, which at a saddle can be a mere contact. Energies count from the surface before the step, with any arriving gas far away. An imaginary wavenumber is from DFT's curvature along a direction that the optimiser's model gave, so its size is a lower limit. Stiff vibrations are the harmonic ones above 1300 cm⁻¹, of the atoms around the reacting bonds alone. Atoms' moments are Hirshfeld's. A slab's gap and edges are those of the whole thin slab at its k-points, surface states and underside included, so they aren't the material's own. Where a molecule has no bound empty level, its LUMO is a state of its box. The dipole is the whole cell's, and is positive where its positive end is on top.", "in_order": [{"state": "the surface before the step", "is": "a minimum", "lengths_Å": {"N134–H137": 1.01}, "stiff_vibrations_per_cm": [1536, 3524, 3626], "bonded_neighbours_Å": {"N134": "H140 1.01, H137 1.01, Si86 1.73", "H137": "N134 1.01"}, "bader_charges_e": {"N134": -1.57, "H137": 0.36}, "gap_eV": {"r²SCAN+rVV10": 3.73, "HSE06-D3(BJ)": 4.21}, "band_edges_from_the_vacuum_eV": {"r²SCAN+rVV10": {"highest_filled": -4.25, "lowest_empty": -0.52}, "HSE06-D3(BJ)": {"highest_filled": -4.84, "lowest_empty": -0.63}}, "dipole_e_Å": 0.76}, {"state": "the arriving gas", "is": "a molecule of NiC₁₆H₃₄N₄", "lengths_Å": {"Ni160–N191": 1.97, "Ni160–N194": 2.01}, "stiff_vibrations_per_cm": [1323, 1331, 1462, 1534, 2939, 2954], "bonded_neighbours_Å": {"Ni160": "N191 1.97, N164 1.97, N167 2.01, N194 2.01", "N191": "C192 1.34, C189 1.45, Ni160 1.97", "N194": "C192 1.32, C195 1.44, Ni160 2.01"}, "bader_charges_e": {"Ni160": 1.12, "N191": -1.28, "N194": -1.3}, "moments_muB": {"molecule": 2.0, "Ni160": 1.64}, "homo_lumo_gap_eV": {"r²SCAN+rVV10": 1.86, "HSE06-D3(BJ)": 3.66}}, {"state": "the adsorbed complex", "is": "a minimum off the path, the lowest that was found with the gas whole, which may lie at another site", "energy_eV": -1.07, "lengths_Å": {"Ni160–N191": 1.91, "Ni160–N194": 1.95, "Ni160–H155": 2.78, "C165–H137": 2.46}, "bonded_neighbours_Å": {"H137": "N134 1.01", "H155": "N152 1.01", "Ni160": "N191 1.91, N167 1.93, N164 1.94, N194 1.95, C165 2.34, C192 2.36", "C165": "N164 1.32, N167 1.34, C166 1.50, Ni160 2.34", "N191": "C192 1.33, C189 1.46, Ni160 1.91", "N194": "C192 1.33, C195 1.45, Ni160 1.95"}, "bader_charges_e": {"H137": 0.39, "H155": 0.39, "Ni160": 0.93, "C165": 1.14, "N191": -1.25, "N194": -1.26, "sum over the atoms from the gas": -0.01}, "gap_eV": {"r²SCAN+rVV10": 1.85, "HSE06-D3(BJ)": 3.81}, "dipole_e_Å": 0.84}, {"state": "the path's start", "is": "a minimum", "energy_eV": -0.59, "lengths_Å": {"H137–N191": 1.8, "Ni160–N134": 2.29, "N134–H137": 1.05, "Ni160–N191": 3.12, "Ni160–N194": 2.03}, "other_bonds_since_the_reactants": "N152–Ni160 formed"}, {"state": "the saddle", "is": "a saddle", "energy_eV": -0.41, "lengths_Å": {"H137–N191": 1.27, "Ni160–N134": 2.19, "N134–H137": 1.32, "Ni160–N191": 3.05, "Ni160–N194": 2.05}, "angles_deg": {"N134–H137–N191": 172, "Ni160–N191–H137": 49, "H137–N134–Ni160": 83, "N191–Ni160–N134": 56, "N194–Ni160–N134": 100}, "imaginary_wavenumber_per_cm": 992, "bonded_neighbours_Å": {"N134": "H140 1.02, H137 1.32, Si86 1.72, Ni160 2.19", "H137": "N191 1.27, N134 1.32", "Ni160": "N167 2.04, N194 2.05, N134 2.19, N164 2.20, N152 2.26", "N191": "H137 1.27, C192 1.33, C189 1.45", "N194": "C192 1.33, C195 1.47, Ni160 2.05"}, "bader_charges_e": {"N134": -1.69, "H137": 0.52, "Ni160": 1.17, "N191": -1.28, "N194": -1.23}, "moments_muB": {"cell": 2.0, "Ni160": 1.65}, "gap_eV": {"r²SCAN+rVV10": 1.97, "HSE06-D3(BJ)": 3.64}, "dipole_e_Å": 0.65, "other_bonds_since_the_reactants": "N152–Ni160 formed"}, {"state": "the path's end", "is": "a minimum", "energy_eV": -0.51, "lengths_Å": {"H137–N191": 1.06, "Ni160–N134": 2.1, "N134–H137": 1.73, "Ni160–N191": 3.07, "Ni160–N194": 2.08}, "bonded_neighbours_Å": {"N134": "H140 1.02, Si86 1.71, Ni160 2.10", "H137": "N191 1.06", "Ni160": "N167 2.04, N194 2.08, N134 2.10, N164 2.21", "N191": "H137 1.06, C192 1.34, C189 1.46", "N194": "C192 1.32, C195 1.47, Ni160 2.08"}, "bader_charges_e": {"N134": -1.72, "H137": 0.51, "Ni160": 1.17, "N191": -1.29, "N194": -1.23}, "moments_muB": {"cell": 2.0, "Ni160": 1.66}, "gap_eV": {"r²SCAN+rVV10": 2.01, "HSE06-D3(BJ)": 3.63}, "dipole_e_Å": 0.86}, {"state": "the surface after the step", "is": "a minimum", "lengths_Å": {"Ni160–N134": 1.92}, "stiff_vibrations_per_cm": [3551], "bonded_neighbours_Å": {"N134": "H140 1.01, Si86 1.70, Ni160 1.92", "Ni160": "N134 1.92, N164 2.01, N167 2.02, N152 2.27"}, "bader_charges_e": {"N134": -1.69, "Ni160": 1.06}, "moments_muB": {"cell": 2.0, "Ni160": 1.56, "N134": 0.14}, "gap_eV": {"r²SCAN+rVV10": 1.55, "HSE06-D3(BJ)": 3.44}, "band_edges_from_the_vacuum_eV": {"r²SCAN+rVV10": {"highest_filled": -3.96, "lowest_empty": -2.42}, "HSE06-D3(BJ)": {"highest_filled": -4.77, "lowest_empty": -1.33}}, "dipole_e_Å": 0.75, "other_bonds_since_the_reactants": "N152–Ni160 formed"}, {"state": "the leaving gas", "is": "a molecule of C₈H₁₈N₂", "lengths_Å": {"H137–N191": 1.01}, "stiff_vibrations_per_cm": [1348, 1367, 1511, 1671, 2942, 3055, 3609], "bonded_neighbours_Å": {"H137": "N191 1.01", "N191": "H137 1.01, C192 1.37, C189 1.46", "N194": "C192 1.28, C195 1.45"}, "bader_charges_e": {"H137": 0.38, "N191": -1.21, "N194": -1.26}, "homo_lumo_gap_eV": {"r²SCAN+rVV10": 4.92, "HSE06-D3(BJ)": 5.2}}]}, "structures": {"about": "Positions in Å of the reacting groups and the atoms that hold them, with the vacuum along +z. The slab is periodic in its plane, so two bonded atoms may be printed a cell apart. The minima and saddles are r²SCAN+rVV10's.", "the path's start": "Si86 1.53 9.84 13.03; N134 1.72 9.29 14.66; H137 2.58 9.36 15.25; H140 1.29 8.39 14.88; N152 0.25 12.48 14.52; Ni160 0.84 10.88 16.05; C161 -3.37 11.27 16.98; C162 -2.14 12.00 17.54; C163 -2.08 13.42 16.99; N164 -0.93 11.26 17.24; C165 -0.69 10.12 17.89; C166 -1.44 9.70 19.13; N167 0.33 9.44 17.38; C168 0.90 8.21 17.89; C169 0.04 6.99 17.53; C170 1.27 8.21 19.38; H171 -3.24 11.16 15.90; H172 -4.30 11.81 17.18; H173 -3.47 10.27 17.41; H174 -2.27 12.10 18.63; H175 -3.01 13.95 17.23; H176 -1.26 13.98 17.44; H177 -1.96 13.42 15.91; H178 -1.53 8.62 19.20; H179 -0.89 10.05 20.00; H180 -2.43 10.13 19.18; H181 1.84 8.12 17.35; H182 0.57 6.06 17.77; H183 -0.91 6.98 18.05; H184 -0.16 6.99 16.45; H185 1.89 7.34 19.61; H186 1.84 9.11 19.63; H187 0.40 8.16 20.04; C188 4.54 7.46 16.19; C189 4.71 8.72 17.03; C190 4.73 8.32 18.51; N191 3.63 9.63 16.69; C192 3.60 10.85 17.15; C193 4.79 11.45 17.88; N194 2.53 11.65 16.89; C195 2.43 12.88 17.69; C196 1.72 13.99 16.93; C197 1.74 12.62 19.03; H198 5.36 6.75 16.36; H199 3.60 6.96 16.45; H200 4.51 7.69 15.12; H201 5.70 9.15 16.79; H202 4.79 9.18 19.17; H203 3.83 7.77 18.75; H204 5.59 7.67 18.71; H205 5.10 12.38 17.40; H206 4.57 11.68 18.92; H207 5.64 10.77 17.86; H208 3.43 13.26 17.90; H209 1.80 14.93 17.48; H210 0.67 13.76 16.81; H211 2.18 14.13 15.95; H212 0.72 12.27 18.85; H213 2.26 11.84 19.59; H214 1.70 13.52 19.64", "the saddle": "Si86 1.53 9.83 13.08; N134 1.76 9.33 14.71; H137 2.73 9.45 15.60; H140 1.33 8.44 14.92; N152 0.24 12.47 14.50; Ni160 0.79 10.84 15.97; C161 -3.41 11.30 17.02; C162 -2.17 12.03 17.54; C163 -2.10 13.43 16.95; N164 -0.97 11.27 17.22; C165 -0.72 10.14 17.87; C166 -1.46 9.75 19.13; N167 0.28 9.45 17.36; C168 0.78 8.18 17.85; C169 -0.14 7.01 17.47; C170 1.16 8.12 19.33; H171 -3.31 11.15 15.95; H172 -4.33 11.87 17.22; H173 -3.51 10.32 17.49; H174 -2.26 12.16 18.63; H175 -3.02 13.98 17.18; H176 -1.26 14.00 17.36; H177 -2.00 13.40 15.86; H178 -1.63 8.67 19.18; H179 -0.84 10.02 20.00; H180 -2.41 10.25 19.24; H181 1.71 8.03 17.29; H182 0.34 6.05 17.70; H183 -1.09 7.05 18.00; H184 -0.35 7.03 16.40; H185 1.76 7.23 19.53; H186 1.76 9.00 19.60; H187 0.30 8.08 19.99; C188 4.38 7.47 15.98; C189 4.57 8.68 16.88; C190 4.54 8.21 18.34; N191 3.54 9.65 16.56; C192 3.49 10.85 17.12; C193 4.68 11.35 17.92; N194 2.43 11.64 16.91; C195 2.36 12.88 17.69; C196 1.73 14.01 16.90; C197 1.62 12.65 19.00; H198 5.17 6.74 16.18; H199 3.42 6.99 16.18; H200 4.43 7.73 14.93; H201 5.57 9.09 16.68; H202 4.55 9.03 19.05; H203 3.63 7.62 18.52; H204 5.40 7.57 18.54; H205 5.04 12.29 17.48; H206 4.42 11.56 18.96; H207 5.49 10.64 17.91; H208 3.37 13.22 17.93; H209 1.84 14.96 17.44; H210 0.66 13.84 16.76; H211 2.21 14.11 15.93; H212 0.59 12.34 18.79; H213 2.10 11.87 19.59; H214 1.60 13.57 19.60", "the path's end": "Si86 1.52 9.82 13.09; N134 1.79 9.35 14.71; H137 3.01 9.45 15.93; H140 1.42 8.43 14.94; N152 0.27 12.46 14.51; Ni160 0.93 10.77 15.98; C161 -3.29 11.22 16.95; C162 -2.07 11.95 17.53; C163 -2.01 13.37 16.97; N164 -0.85 11.21 17.23; C165 -0.60 10.08 17.89; C166 -1.38 9.66 19.12; N167 0.44 9.41 17.42; C168 0.91 8.13 17.89; C169 0.00 6.97 17.46; C170 1.25 8.04 19.39; H171 -3.16 11.12 15.87; H172 -4.22 11.75 17.15; H173 -3.38 10.21 17.37; H174 -2.20 12.05 18.61; H175 -2.94 13.90 17.22; H176 -1.18 13.93 17.41; H177 -1.91 13.37 15.89; H178 -1.51 8.58 19.16; H179 -0.81 9.96 20.01; H180 -2.36 10.13 19.18; H181 1.85 7.98 17.36; H182 0.46 6.01 17.69; H183 -0.97 7.00 17.96; H184 -0.18 7.02 16.38; H185 1.83 7.14 19.58; H186 1.84 8.91 19.69; H187 0.36 7.99 20.02; C188 4.50 7.47 16.12; C189 4.72 8.67 17.02; C190 4.68 8.21 18.48; N191 3.70 9.66 16.70; C192 3.59 10.88 17.25; C193 4.76 11.39 18.06; N194 2.53 11.62 17.00; C195 2.43 12.89 17.73; C196 1.80 13.98 16.88; C197 1.66 12.69 19.03; H198 5.28 6.73 16.28; H199 3.54 6.99 16.33; H200 4.51 7.74 15.07; H201 5.71 9.08 16.81; H202 4.72 9.04 19.19; H203 3.76 7.65 18.67; H204 5.53 7.55 18.68; H205 5.13 12.32 17.62; H206 4.48 11.61 19.09; H207 5.58 10.68 18.07; H208 3.43 13.25 17.98; H209 1.88 14.95 17.40; H210 0.74 13.78 16.73; H211 2.30 14.06 15.92; H212 0.65 12.34 18.80; H213 2.14 11.94 19.66; H214 1.60 13.63 19.59"}, "notes_on_the_results": {"doubts": ["The path's start lies 0.47 eV above the adsorbed complex. No path up to it was converged, so a higher saddle may lie there. Or a much easier way may start from that complex.", "The total spin changes between the reactants apart and the adsorbed complex. The crossing between the spin states wasn't calculated, and may lie higher or slow the step.", "The path starts where Ni160–N191 parted already. No path up to there was converged, so a higher saddle may come first.", "This path's product lies 0.9 eV above the lowest that was found in r²SCAN+rVV10, so the rise to it is this path's alone, and the step's may be far lower."]}, "run_times": ["search for the step's paths with the learned potential PET-MAD and D3(BJ) (214 atoms): 20,596 s on 16 vCPUs (AMD EPYC).", "first guesses at the step's saddles with the learned potential PET-MAD and D3(BJ) (214 atoms): 1,338 s on 16 vCPUs (AMD EPYC).", "searches for saddles and their ends with a learned potential, and not DFT, 3 runs (214 atoms): 32 to 484 s each on one shared H100.", "turning groups about their bonds, with no energies: 6 s on 4 vCPUs (Intel Xeon).", "relaxations with a learned potential, and not DFT, 2 runs (186 to 214 atoms): 54 to 67 s each on one shared H100.", "checks of the proposed structures with the learned potential PET-MAD and D3(BJ), 2 runs (214 atoms): 175 to 870 s each on 8 vCPUs (AMD EPYC, Intel Xeon).", "r²SCAN+rVV10 relaxation in our DFT code, with the learned potential PET-MAD choosing the steps, 15 runs (159 to 214 atoms): 35 to 914 s each on 16 vCPUs (AMD EPYC, Intel Xeon).", "r²SCAN+rVV10 single point in our DFT code, with a search for lower electronic states, 14 runs (159 to 214 atoms): 53 to 900 s each on 16 vCPUs (AMD EPYC, Intel Xeon, Intel Xeon 6975P-C).", "r²SCAN+rVV10 relaxation of a molecule in our DFT code, with the learned potential PET-MAD choosing the steps (55 atoms): 309 s on 16 vCPUs (AMD EPYC).", "r²SCAN+rVV10 single point of a molecule in our DFT code, with a search for lower electronic states (55 atoms): 67 s on 16 vCPUs (AMD EPYC).", "r²SCAN+rVV10 search for saddles and their ends in our DFT code, with the learned potential PET-MAD choosing the steps, 3 runs (214 atoms): 2,987 to 22,196 s each on 16 vCPUs (AMD EPYC, Intel Xeon).", "search for the lowest product with the learned potential PET-MAD and D3(BJ) (214 atoms): 1,007 s on 16 vCPUs (AMD EPYC).", "r²SCAN+rVV10 relaxation of a molecule in our DFT code, with the learned potential PET-MAD choosing the steps, 2 runs (28 atoms): 85 to 142 s each on 8 vCPUs (Intel Xeon).", "r²SCAN+rVV10 single point of a molecule in our DFT code, with a search for lower electronic states, 2 runs (28 atoms): 96 to 105 s each on 8 vCPUs (Intel Xeon).", "rev-vdW-DF2 single point in our DFT code, with a search for lower electronic states, 2 runs (159 to 186 atoms): 37 to 87 s each on 16 vCPUs (AMD EPYC).", "RPBE single point in our DFT code, with a search for lower electronic states, 2 runs (159 to 186 atoms): 23 to 70 s each on 16 vCPUs (AMD EPYC).", "HSE06-D3(BJ) single point in our DFT code, with a search for lower electronic states (186 atoms): 37 s on one H100.", "ωB97M-V single point in our DFT code, with a search for lower electronic states (186 atoms): 49 s on one H100.", "rev-vdW-DF2 single point of a molecule in our DFT code, with a search for lower electronic states (55 atoms): 86 s on 16 vCPUs (AMD EPYC 9755).", "RPBE single point of a molecule in our DFT code, with a search for lower electronic states (55 atoms): 72 s on 16 vCPUs (Intel Xeon).", "HSE06-D3(BJ) single point of a molecule in our DFT code, with a search for lower electronic states (55 atoms): 309 s on 16 vCPUs (Intel Xeon).", "ωB97M-V single point of a molecule in our DFT code, with a search for lower electronic states, 2 runs (28 to 55 atoms): 34 to 37 s each on one H100.", "rev-vdW-DF2 single point of a molecule in our DFT code, with a search for lower electronic states (28 atoms): 73 s on 8 vCPUs (Intel Xeon).", "RPBE single point of a molecule in our DFT code, with a search for lower electronic states (28 atoms): 39 s on 8 vCPUs (Intel Xeon).", "HSE06-D3(BJ) single point of a molecule in our DFT code, with a search for lower electronic states (28 atoms): 13 s on one H100.", "HSE06-D3(BJ) single point in our DFT code, with a search for lower electronic states (159 atoms): 14 s on one H200.", "ωB97M-V single point in our DFT code, with a search for lower electronic states (159 atoms): 23 s on one H200.", "rev-vdW-DF2 single points on 4 structures in our DFT code, with a search for lower electronic states (214 atoms): 358 s on 16 vCPUs (AMD EPYC).", "RPBE single points on 4 structures in our DFT code, with a search for lower electronic states (214 atoms): 601 s on 16 vCPUs (Intel Xeon).", "HSE06-D3(BJ) single points on 4 structures in our DFT code, with a search for lower electronic states (214 atoms): 99 s on one H100.", "ωB97M-V single points on 4 structures in our DFT code, with a search for lower electronic states (214 atoms): 470 s on one H100.", "r²SCAN+rVV10 force constants by finite differences in our DFT code, 6 runs (55 to 214 atoms): 209 to 2,728 s each on 16 vCPUs (AMD EPYC, Intel Xeon).", "r²SCAN+rVV10 force constants by finite differences in our DFT code (28 atoms): 833 s on 8 vCPUs (Intel Xeon)."]}